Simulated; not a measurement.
{"formula": "Te2O5", "space_group": "P2_1", "property": "Seebeck coefficient against doping and temperature", "of": {"carriers": "electrons"}, "method": {"name": "Boltzmann equation at a constant relaxation time, on r²SCAN's bands with spin–orbit coupling", "program": "The DFT code and BoltzTraP2 26.3.1", "known_error": "In our only tests with gaps over 1 eV in r²SCAN, on three oxides and TiCoSb, whose gaps reach 2.2 eV, it fell short of all 14 measured coefficients, typically by a third."}, "notes": ["BoltzTraP2 interpolated the bands from 299 k-points that symmetry leaves distinct, and misses further points near the edges by about 1 meV.", "Each mass is that of one parabolic band with as many electrons and the same conductivity or Seebeck coefficient.", "While one sign of carrier conducts, the coefficient depends on how the relaxation time changes with energy, and not on its length. The second set of values has scattering in proportion to the density of states, which in doped crystals missed measurements by more, nearly always falling short, and sometimes had the wrong sign.", "The highest power factor is sought among the dopings of 10¹⁷ to 10²¹ per cm³ that give the coefficient the carriers' own sign, and leave the Fermi level within 0.5 eV of the gap.", "Doping only moves the Fermi level in the static crystal's bands, which is crude at 10²¹ per cm³. Phonon drag and polarons are left out, and whether the crystal can be so doped or so heated isn't calculated.", "The remaining notes are on the crystal's structure and ground state.", "The gap in r²SCAN is typically 20 to 30% too narrow, by our tests."], "caution": "Some of these results are doubtful; see the notes after them.", "structure": {"cell": {"a": 5.411, "b": 4.73, "c": 8.028, "beta": 103.82}, "sites": [["Te", "2a", 0.1379, 0, 0.3785], ["Te", "2a", 0.2562, 0.3864, 0.0106], ["O", "2a", 0.0335, 0.6474, 0.0966], ["O", "2a", 0.1222, 0.347, 0.4884], ["O", "2a", 0.1676, 0.5795, 0.7931], ["O", "2a", 0.333, 0.2075, 0.2237], ["O", "2a", 0.4694, 0.1466, 0.9084]], "relaxed_in": "r²SCAN", "starting_structure": "a measured one from the Crystallography Open Database"}, "values": {"net_doping_per_cm3": [1e+18, 1e+19, 1e+20, 1e+21], "seebeck_coefficient_microvolt_per_K": {"300 K": [-544, -348, -166, -39], "600 K": [-634, -436, -243, -75], "900 K": [-680, -482, -286, -104]}, "seebeck_coefficient_with_scattering_by_density_of_states_microvolt_per_K": {"300 K": [-485, -290, -117, -35], "600 K": [-588, -390, -204, -66], "900 K": [-646, -448, -256, -93]}, "seebeck_coefficient_by_axis_microvolt_per_K": {"best conducting": {"300 K": [-546, -350, -169, -40], "600 K": [-637, -440, -246, -76], "900 K": [-683, -484, -288, -104]}, "second": {"300 K": [-549, -353, -171, -40], "600 K": [-639, -441, -248, -78], "900 K": [-686, -488, -291, -110]}, "third": {"300 K": [-517, -319, -128, 7], "600 K": [-576, -378, -180, -5], "900 K": [-610, -412, -213, -30]}}, "conductivity_over_relaxation_time_1e18_per_ohm_m_s": {"300 K": [0.024, 0.24, 2.4, 20], "600 K": [0.022, 0.22, 2.2, 20], "900 K": [0.021, 0.21, 2.1, 19]}, "conductivity_over_relaxation_time_by_axis_1e18_per_ohm_m_s": {"best conducting": {"300 K": [0.051, 0.5, 4.9, 44], "600 K": [0.048, 0.48, 4.7, 43], "900 K": [0.046, 0.46, 4.5, 42]}, "second": {"300 K": [0.016, 0.16, 1.6, 14], "600 K": [0.015, 0.15, 1.5, 14], "900 K": [0.015, 0.15, 1.5, 14]}, "third": {"300 K": [0.0066, 0.065, 0.56, 1.3], "600 K": [0.0043, 0.043, 0.38, 1.2], "900 K": [0.003, 0.03, 0.27, 1.2]}}, "fermi_level_above_the_conduction_band_bottom_eV": {"300 K": [-0.1, -0.04, 0.04, 0.23], "600 K": [-0.25, -0.13, 0.0, 0.22], "900 K": [-0.43, -0.25, -0.06, 0.21]}, "conductivity_mass_in_electron_masses": {"300 K": [1.2, 1.2, 1.2, 1.4], "600 K": [1.3, 1.3, 1.3, 1.4], "900 K": [1.3, 1.3, 1.3, 1.5]}, "seebeck_mass_in_electron_masses": {"300 K": [1.5, 1.5, 1.5, 1.3], "600 K": [1.5, 1.5, 1.5, 1.3], "900 K": [1.4, 1.4, 1.4, 1.3]}, "highest_power_factor_over_relaxation_time_1e10_W_per_m_K2_s": {"300 K": 6.7, "600 K": 16, "900 K": 24}, "doping_at_that_power_factor_per_cm3": {"300 K": 2e+20, "600 K": 3e+20, "900 K": 4e+20}, "seebeck_coefficient_at_that_power_factor_microvolt_per_K": {"300 K": -130, "600 K": -156, "900 K": -164}, "gap_of_these_bands_eV": 2.41}, "ground_state": {"method": "r²SCAN", "program": "dft", "energy_above_hull_meV_per_atom": 0, "magnetic_order": "none"}, "notes_on_the_results": {"notes": ["The bands have a gap of 2.41 eV, against a gap of 2.42 eV without spin–orbit coupling.", "Within 0.3 eV of their bottom, the conduction bands have minima at the zone-boundary point k = (0, 0, 0.5) (one valley). Here k is in the reciprocal axes of the conventional cell. Valleys with a barrier of under 15 meV between them count as one.", "The values without an axis are for grains of all orientations side by side. In so low a symmetry the axes are the conductivity's principal ones, which are found anew at each doping and temperature. It can conduct under 5% as well along the third as it does at best, so the coefficient there is of little use."]}, "run_times": {"this_property": ["r²SCAN+SOC single point with band energies, 3 runs (14 atoms, 48 k-points): from 40 s (bands at 70 k-points) to 4.2 min (bands at 206 k-points) on 16 vCPUs, summing to 6.2 min.", "BoltzTraP2, band interpolation and Boltzmann transport (14 atoms, 20 bands, 299 irreducible k-points): 11 s on 4 vCPUs (Intel Xeon).", "BoltzTraP2, band interpolation and search for valleys (14 atoms, 20 bands, 299 irreducible k-points): 3 s on 4 vCPUs (Intel Xeon).", "Together these used 99 vCPU-minutes."]}}